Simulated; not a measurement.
{"formula": "C14H26Mo2N3NaO17", "space_group": "P1", "property": "electric field gradients and quadrupole couplings", "method": {"name": "r²SCAN+U+rVV10 (U = 2.7 eV on Mo)", "program": "dft", "known_error": "In our tests on 74 crystals, none a known magnet or with a U, 83 quadrupole couplings lay typically 10% from the measured ones, but small ones can be far off, and in four salts with nearly degenerate d orbitals Fe's Mössbauer splittings were mostly 1.6 to 3 times too large."}, "notes": ["The gradients are for atoms at rest. Vzz is the tensor's principal value of largest size. A coupling is the size of eQVzz/h, for the isotope's tabulated quadrupole moment Q (Stone, IAEA, INDC(NDS)-0833, 2021). A site's number counts its element's sites in the structure's order.", "The gradients are those of the magnetic state, whose order, uneven filling of the orbitals or slight distortion can give a site a gradient or an asymmetry that the structure's symmetry forbids. Where it makes a site's atoms differ, the largest is given. An NQR line leaves out the hyperfine field of that order, which would split it.", "Our tests had no ²H, and no ¹⁴N in a molecule. Where water or a CH₃, NH₃ or NH₄ group turns, a measured coupling is an average, and can be far smaller.", "The remaining notes are on the crystal's structure and ground state.", "A U works against bonds between atoms of Mo or W, and favours moments in their place. There are such bonds in this crystal, whose energy above the hull may therefore be much too high, unless the competing phases have them too.", "r²SCAN+U+rVV10 can choose the wrong magnetic order, or give one to a crystal that really has none."], "caution": "Some of these results are doubtful; see the notes after them.", "structure": {"cell": {"a": 7.416, "b": 7.636, "c": 10.782, "alpha": 71.83, "beta": 75.94, "gamma": 83.44}, "sites": [["Na", "1a", -0.0007, -0.0076, -0.0061], ["Mo", "1a", 0.7781, 0.5606, 0.2988], ["Mo", "1a", 0.8659, 0.6212, 0.4974], ["C", "1a", 0.3604, 0.5538, 0.2917], ["C", "1a", 0.3701, 0.9873, 0.1167], ["C", "1a", 0.4186, 0.3523, 0.3298], ["C", "1a", 0.4736, 0.283, 0.5516], ["C", "1a", 0.4871, 0.8615, 0.2073], ["C", "1a", 0.4959, 0.5402, 0.715], ["C", "1a", 0.5552, 0.6432, 0.0681], ["C", "1a", 0.5665, 0.7237, 0.7057], ["C", "1a", 0.5909, 0.2527, 0.6544], ["C", "1a", 0.6733, 0.1456, 0.3872], ["C", "1a", 0.713, 0.7557, 0.9712], ["C", "1a", 0.7517, 0.3472, 0.789], ["C", "1a", 0.7969, 0.1899, 0.2476], ["C", "1a", 0.9602, 0.3618, 0.7468], ["O", "1a", 0.021, 0.7917, 0.423], ["O", "1a", 0.0271, 0.4707, 0.6311], ["O", "1a", 0.0573, 0.2754, 0.8266], ["O", "1a", 0.0783, 0.0647, 0.5397], ["O", "1a", 0.1014, 0.8749, 0.7959], ["O", "1a", 0.1678, 0.4037, 0.0008], ["O", "1a", 0.2692, 0.9383, 0.0612], ["O", "1a", 0.3886, 0.16, 0.1095], ["O", "1a", 0.4683, 0.8281, 0.7641], ["O", "1a", 0.6423, 0.68, 0.4285], ["O", "1a", 0.7203, 0.9208, 0.9542], ["O", "1a", 0.7314, 0.7614, 0.6345], ["O", "1a", 0.8378, 0.6588, 0.9083], ["O", "1a", 0.8459, 0.0746, 0.1877], ["O", "1a", 0.846, 0.3601, 0.1977], ["O", "1a", 0.9113, 0.7071, 0.1647], ["O", "1a", 0.927, 0.4143, 0.4236], ["N", "1a", 0.5208, 0.6666, 0.2048], ["N", "1a", 0.5677, 0.3142, 0.4075], ["N", "1a", 0.6538, 0.4174, 0.6771], ["H", "1a", 0.0228, 0.1843, 0.4978], ["H", "1a", 0.0506, 0.404, 0.0667], ["H", "1a", 0.0554, 0.9781, 0.4959], ["H", "1a", 0.0898, 0.9534, 0.7064], ["H", "1a", 0.1311, 0.3713, 0.9296], ["H", "1a", 0.2348, 0.8397, 0.7901], ["H", "1a", 0.2453, 0.5796, 0.2402], ["H", "1a", 0.2945, 0.2496, 0.0619], ["H", "1a", 0.2993, 0.269, 0.3889], ["H", "1a", 0.3135, 0.6008, 0.3803], ["H", "1a", 0.3698, 0.3949, 0.5572], ["H", "1a", 0.3949, 0.1577, 0.5817], ["H", "1a", 0.4027, 0.5691, 0.6461], ["H", "1a", 0.4148, 0.4794, 0.816], ["H", "1a", 0.4166, 0.8579, 0.3095], ["H", "1a", 0.4298, 0.6867, 0.0282], ["H", "1a", 0.4708, 0.3058, 0.2414], ["H", "1a", 0.5045, 0.1744, 0.7494], ["H", "1a", 0.5806, 0.0353, 0.4025], ["H", "1a", 0.5885, 0.4982, 0.0769], ["H", "1a", 0.6188, 0.9257, 0.1867], ["H", "1a", 0.7142, 0.1638, 0.6354], ["H", "1a", 0.7086, 0.4301, 0.8583], ["H", "1a", 0.7172, 0.2053, 0.8457], ["H", "1a", 0.7617, 0.0935, 0.4594], ["H", "1a", 0.9484, 0.7407, 0.8531]], "relaxed_in": "r²SCAN+U+rVV10 (U = 2.7 eV on Mo)", "starting_structure": "a measured one from the Crystallography Open Database"}, "values": {"sites": {"Na": {"Vzz_1e21_V_per_m2": 0.7, "asymmetry": 0.76, "Vzz_axis": "at 73° to its shortest bond (to O)", "isotope": "23Na", "quadrupole_coupling_size_MHz": 1.75, "highest_NQR_line_MHz": 0.958}, "Mo1": {"Vzz_1e21_V_per_m2": 7.9, "asymmetry": 0.94, "isotope": "95Mo", "quadrupole_coupling_size_MHz": 4.2, "highest_NQR_line_MHz": 1.12}, "Mo2": {"Vzz_1e21_V_per_m2": 8.39, "asymmetry": 0.18, "isotope": "95Mo", "quadrupole_coupling_size_MHz": 4.46, "highest_NQR_line_MHz": 1.33}, "C1": {"Vzz_1e21_V_per_m2": 3.29, "asymmetry": 0.22}, "C2": {"Vzz_1e21_V_per_m2": 3.88, "asymmetry": 0.76}, "C3": {"Vzz_1e21_V_per_m2": 3.19, "asymmetry": 0.31}, "C4": {"Vzz_1e21_V_per_m2": 3.13, "asymmetry": 0.34}, "C5": {"Vzz_1e21_V_per_m2": 3.35, "asymmetry": 0.45}, "C6": {"Vzz_1e21_V_per_m2": 2.76, "asymmetry": 0.33}, "C7": {"Vzz_1e21_V_per_m2": 3.19, "asymmetry": 0.54}, "C8": {"Vzz_1e21_V_per_m2": 3.79, "asymmetry": 0.51}, "C9": {"Vzz_1e21_V_per_m2": 3.11, "asymmetry": 0.3}, "C10": {"Vzz_1e21_V_per_m2": 2.7, "asymmetry": 0.35}, "C11": {"Vzz_1e21_V_per_m2": 3.88, "asymmetry": 0.67}, "C12": {"Vzz_1e21_V_per_m2": 2.96, "asymmetry": 0.44}, "C13": {"Vzz_1e21_V_per_m2": 3.64, "asymmetry": 0.67}, "C14": {"Vzz_1e21_V_per_m2": 3.94, "asymmetry": 0.52}, "O1": {"Vzz_1e21_V_per_m2": -1.76, "asymmetry": 0.32, "isotope": "17O", "quadrupole_coupling_size_MHz": 1.09, "highest_NQR_line_MHz": 0.321}, "O2": {"Vzz_1e21_V_per_m2": 10.2, "asymmetry": 0.67, "isotope": "17O", "quadrupole_coupling_size_MHz": 6.31, "highest_NQR_line_MHz": 1.76}, "O3": {"Vzz_1e21_V_per_m2": -13.7, "asymmetry": 0.38, "isotope": "17O", "quadrupole_coupling_size_MHz": 8.47, "highest_NQR_line_MHz": 2.47}, "O4": {"Vzz_1e21_V_per_m2": -14.3, "asymmetry": 0.79, "isotope": "17O", "quadrupole_coupling_size_MHz": 8.85, "highest_NQR_line_MHz": 2.42}, "O5": {"Vzz_1e21_V_per_m2": -12.4, "asymmetry": 0.8, "isotope": "17O", "quadrupole_coupling_size_MHz": 7.65, "highest_NQR_line_MHz": 2.09}, "O6": {"Vzz_1e21_V_per_m2": -12.5, "asymmetry": 0.81, "isotope": "17O", "quadrupole_coupling_size_MHz": 7.73, "highest_NQR_line_MHz": 2.11}, "O7": {"Vzz_1e21_V_per_m2": -14.1, "asymmetry": 0.17, "isotope": "17O", "quadrupole_coupling_size_MHz": 8.72, "highest_NQR_line_MHz": 2.6}, "O8": {"Vzz_1e21_V_per_m2": 12.3, "asymmetry": 0.18, "isotope": "17O", "quadrupole_coupling_size_MHz": 7.62, "highest_NQR_line_MHz": 2.27}, "O9": {"Vzz_1e21_V_per_m2": -13.8, "asymmetry": 0.26, "isotope": "17O", "quadrupole_coupling_size_MHz": 8.52, "highest_NQR_line_MHz": 2.52}, "O10": {"Vzz_1e21_V_per_m2": 3.55, "asymmetry": 0.79, "isotope": "17O", "quadrupole_coupling_size_MHz": 2.2, "highest_NQR_line_MHz": 0.602}, "O11": {"Vzz_1e21_V_per_m2": -14.3, "asymmetry": 0.21, "isotope": "17O", "quadrupole_coupling_size_MHz": 8.87, "highest_NQR_line_MHz": 2.64}, "O12": {"Vzz_1e21_V_per_m2": 10.5, "asymmetry": 0.67, "isotope": "17O", "quadrupole_coupling_size_MHz": 6.48, "highest_NQR_line_MHz": 1.81}, "O13": {"Vzz_1e21_V_per_m2": 11.7, "asymmetry": 0.24, "isotope": "17O", "quadrupole_coupling_size_MHz": 7.27, "highest_NQR_line_MHz": 2.16}, "O14": {"Vzz_1e21_V_per_m2": -14.4, "asymmetry": 0.15, "isotope": "17O", "quadrupole_coupling_size_MHz": 8.92, "highest_NQR_line_MHz": 2.67}, "O15": {"Vzz_1e21_V_per_m2": 10.5, "asymmetry": 0.51, "isotope": "17O", "quadrupole_coupling_size_MHz": 6.52, "highest_NQR_line_MHz": 1.87}, "O16": {"Vzz_1e21_V_per_m2": -2.67, "asymmetry": 0.91, "isotope": "17O", "quadrupole_coupling_size_MHz": 1.65, "highest_NQR_line_MHz": 0.443}, "O17": {"Vzz_1e21_V_per_m2": -2.79, "asymmetry": 0.87, "isotope": "17O", "quadrupole_coupling_size_MHz": 1.73, "highest_NQR_line_MHz": 0.467}, "N1": {"Vzz_1e21_V_per_m2": -7.3, "asymmetry": 0.13, "isotope": "14N", "quadrupole_coupling_size_MHz": 3.61, "highest_NQR_line_MHz": 2.82}, "N2": {"Vzz_1e21_V_per_m2": -7.61, "asymmetry": 0.04, "isotope": "14N", "quadrupole_coupling_size_MHz": 3.76, "highest_NQR_line_MHz": 2.85}, "N3": {"Vzz_1e21_V_per_m2": -8.19, "asymmetry": 0.04, "isotope": "14N", "quadrupole_coupling_size_MHz": 4.05, "highest_NQR_line_MHz": 3.08}, "H1": {"Vzz_1e21_V_per_m2": 3.56, "asymmetry": 0.12, "isotope": "2H", "quadrupole_coupling_size_MHz": 0.246, "highest_NQR_line_MHz": 0.192}, "H2": {"Vzz_1e21_V_per_m2": 3.48, "asymmetry": 0.12, "isotope": "2H", "quadrupole_coupling_size_MHz": 0.24, "highest_NQR_line_MHz": 0.187}, "H3": {"Vzz_1e21_V_per_m2": 3.78, "asymmetry": 0.13, "isotope": "2H", "quadrupole_coupling_size_MHz": 0.261, "highest_NQR_line_MHz": 0.204}, "H4": {"Vzz_1e21_V_per_m2": 3.3, "asymmetry": 0.12, "isotope": "2H", "quadrupole_coupling_size_MHz": 0.228, "highest_NQR_line_MHz": 0.177}, "H5": {"Vzz_1e21_V_per_m2": 3.46, "asymmetry": 0.11, "isotope": "2H", "quadrupole_coupling_size_MHz": 0.239, "highest_NQR_line_MHz": 0.186}, "H6": {"Vzz_1e21_V_per_m2": 3.13, "asymmetry": 0.12, "isotope": "2H", "quadrupole_coupling_size_MHz": 0.216, "highest_NQR_line_MHz": 0.169}, "H7": {"Vzz_1e21_V_per_m2": 2.62, "asymmetry": 0.06, "isotope": "2H", "quadrupole_coupling_size_MHz": 0.181, "highest_NQR_line_MHz": 0.138}, "H8": {"Vzz_1e21_V_per_m2": 1.8, "asymmetry": 0.12, "isotope": "2H", "quadrupole_coupling_size_MHz": 0.124, "highest_NQR_line_MHz": 0.097}, "H9": {"Vzz_1e21_V_per_m2": 2.59, "asymmetry": 0.07, "isotope": "2H", "quadrupole_coupling_size_MHz": 0.179, "highest_NQR_line_MHz": 0.137}, "H10": {"Vzz_1e21_V_per_m2": 2.68, "asymmetry": 0.08, "isotope": "2H", "quadrupole_coupling_size_MHz": 0.185, "highest_NQR_line_MHz": 0.143}, "H11": {"Vzz_1e21_V_per_m2": 2.7, "asymmetry": 0.09, "isotope": "2H", "quadrupole_coupling_size_MHz": 0.187, "highest_NQR_line_MHz": 0.144}, "H12": {"Vzz_1e21_V_per_m2": 2.58, "asymmetry": 0.09, "isotope": "2H", "quadrupole_coupling_size_MHz": 0.178, "highest_NQR_line_MHz": 0.138}, "H13": {"Vzz_1e21_V_per_m2": 2.72, "asymmetry": 0.09, "isotope": "2H", "quadrupole_coupling_size_MHz": 0.188, "highest_NQR_line_MHz": 0.145}, "H14": {"Vzz_1e21_V_per_m2": 2.63, "asymmetry": 0.06, "isotope": "2H", "quadrupole_coupling_size_MHz": 0.182, "highest_NQR_line_MHz": 0.139}, "H15": {"Vzz_1e21_V_per_m2": 2.69, "asymmetry": 0.1, "isotope": "2H", "quadrupole_coupling_size_MHz": 0.186, "highest_NQR_line_MHz": 0.144}, "H16": {"Vzz_1e21_V_per_m2": 2.57, "asymmetry": 0.06, "isotope": "2H", "quadrupole_coupling_size_MHz": 0.178, "highest_NQR_line_MHz": 0.136}, "H17": {"Vzz_1e21_V_per_m2": 2.66, "asymmetry": 0.09, "isotope": "2H", "quadrupole_coupling_size_MHz": 0.183, "highest_NQR_line_MHz": 0.142}, "H18": {"Vzz_1e21_V_per_m2": 2.58, "asymmetry": 0.09, "isotope": "2H", "quadrupole_coupling_size_MHz": 0.178, "highest_NQR_line_MHz": 0.137}, "H19": {"Vzz_1e21_V_per_m2": 2.64, "asymmetry": 0.06, "isotope": "2H", "quadrupole_coupling_size_MHz": 0.182, "highest_NQR_line_MHz": 0.139}, "H20": {"Vzz_1e21_V_per_m2": 2.75, "asymmetry": 0.09, "isotope": "2H", "quadrupole_coupling_size_MHz": 0.19, "highest_NQR_line_MHz": 0.147}, "H21": {"Vzz_1e21_V_per_m2": 2.58, "asymmetry": 0.11, "isotope": "2H", "quadrupole_coupling_size_MHz": 0.178, "highest_NQR_line_MHz": 0.138}, "H22": {"Vzz_1e21_V_per_m2": 2.67, "asymmetry": 0.09, "isotope": "2H", "quadrupole_coupling_size_MHz": 0.185, "highest_NQR_line_MHz": 0.142}, "H23": {"Vzz_1e21_V_per_m2": 2.67, "asymmetry": 0.11, "isotope": "2H", "quadrupole_coupling_size_MHz": 0.185, "highest_NQR_line_MHz": 0.143}, "H24": {"Vzz_1e21_V_per_m2": 2.56, "asymmetry": 0.1, "isotope": "2H", "quadrupole_coupling_size_MHz": 0.177, "highest_NQR_line_MHz": 0.137}, "H25": {"Vzz_1e21_V_per_m2": 2.7, "asymmetry": 0.07, "isotope": "2H", "quadrupole_coupling_size_MHz": 0.187, "highest_NQR_line_MHz": 0.143}, "H26": {"Vzz_1e21_V_per_m2": 1.79, "asymmetry": 0.16, "isotope": "2H", "quadrupole_coupling_size_MHz": 0.124, "highest_NQR_line_MHz": 0.098}}}, "ground_state": {"method": "r²SCAN+U+rVV10", "program": "dft", "energy_above_hull_meV_per_atom": 161, "magnetic_order": "ferrimagnetic"}, "notes_on_the_results": {"notes": ["Where the asymmetry is near 1, Vzz's sign and axis say little.", "The remaining notes are on the crystal's structure and ground state.", "Where a spin is spread over several atoms, as here, the gap in r²SCAN+U+rVV10 was mostly from a tenth to nearly all of HSE06's in our tests."]}, "run_times": {"this_property": ["r²SCAN+U+rVV10 single point with electric field gradients (63 atoms, 75 k-points, spin-polarised): 2.9 min on 16 vCPUs (AMD EPYC)."]}}